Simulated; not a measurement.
{"formula": "Cr3Mn", "space_group": "P4/mmm", "property": "electric field gradients and quadrupole couplings", "method": {"name": "r²SCAN", "program": "dft", "known_error": "In our tests on 74 crystals, none a known magnet or with a U, 83 quadrupole couplings lay typically 10% from the measured ones, but small ones can be far off, and in four salts with nearly degenerate d orbitals Fe's Mössbauer splittings were mostly 1.6 to 3 times too large."}, "notes": ["The gradients are for atoms at rest. Vzz is the tensor's principal value of largest size. A coupling is the size of eQVzz/h, for the isotope's tabulated quadrupole moment Q (Stone, IAEA, INDC(NDS)-0833, 2021). A site's number counts its element's sites in the structure's order.", "The gradients are those of the magnetic state, whose order, uneven filling of the orbitals or slight distortion can give a site a gradient or an asymmetry that the structure's symmetry forbids. Where it makes a site's atoms differ, the largest is given. An NQR line leaves out the hyperfine field of that order, which would split it.", "The remaining notes are on the crystal's structure and ground state.", "r²SCAN puts the magnetic metals Cr, Fe and Co too low in energy beside many of their compounds, so one that has been made can seem unstable, most of all where that element is among its competing phases.", "r²SCAN can give a metal moments that are too large, or that the real one lacks, and can choose the wrong order.", "r²SCAN's large moments on Cr made several metals' volumes over 5% too large in our tests."], "caution": "Some of these results are doubtful; see the notes after them.", "structure": {"cell": {"a": 2.99, "c": 6.034}, "sites": [["Cr", "1a", 0, 0, 0], ["Cr", "2h", 0.5, 0.5, 0.2473], ["Mn", "1b", 0, 0, 0.5]], "relaxed_in": "r²SCAN", "starting_structure": "a calculated one from the Alexandria database"}, "values": {"sites": {"Cr1": {"Vzz_1e21_V_per_m2": 0.02}, "Cr2": {"Vzz_1e21_V_per_m2": 0.05, "asymmetry": 0.0, "isotope": "53Cr", "quadrupole_coupling_size_MHz": 0.176, "highest_NQR_line_MHz": 0.088}, "Mn": {"Vzz_1e21_V_per_m2": -0.09, "asymmetry": 0.0, "Vzz_axis": "along c", "isotope": "55Mn", "quadrupole_coupling_size_MHz": 0.755, "highest_NQR_line_MHz": 0.227}}}, "ground_state": {"method": "r²SCAN", "program": "dft", "energy_above_hull_meV_per_atom": 23, "magnetic_order": "ferrimagnetic"}, "notes_on_the_results": {"notes": ["At Mn, a coarser mesh of k-points changes the gradient by 19%.", "By Löwdin's projections, Mn's d orbitals hold 5.55 electrons, and dxy + dx²−y² − (dxz + dyz)/2 − dz² is 0.00, with z along the axis of Vzz. These counts move charge from anions to cations, so they compare only between sites with like neighbours, and to about 0.03 electron. A positive imbalance makes Vzz more positive, but uneven p orbitals, which aren't counted, often outweigh it.", "At Cr1 and Cr2, a coarser mesh of k-points may change the gradient by up to a quarter, or by 0.04 × 10²¹ V/m² where it is small.", "At Cr1 the asymmetry comes out as 0.00, and 53Cr's coupling and highest NQR line as 0.086 and 0.043 MHz. Only Vzz is given as a value, and it shows only that the gradient is near zero, since in a metal so small a one may be mostly the k-mesh's noise."]}, "run_times": {"this_property": ["r²SCAN single point with electric field gradients, 2 runs (4 atoms, spin-polarised): 42 s (7,056 k-points) and 80 s (18,772 k-points) on 16 vCPUs (AMD EPYC).", "r²SCAN single point (4 atoms, 3,872 k-points, spin-polarised): 91 s on 4 vCPUs (AMD EPYC).", "Together these used 39 vCPU-minutes."]}}